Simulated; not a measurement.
{"formula": "Ti4V2Mo5", "space_group": "P-1", "property": "plasma frequency and Fermi velocity", "method": {"name": "r²SCAN", "program": "The DFT code and BoltzTraP2 26.3.1", "known_error": "In our tests on 28 metals, its plasma frequencies missed the measured ones by 13% in the median and were mostly too high, most of all in the magnets Fe and FeSn, at 1.7 and 2.6 times the measured."}, "notes": ["The sums over the Fermi surface are at 300 K, without spin–orbit coupling. The plasma frequency is Drude's, unscreened. All electrons are taken to have one mean free path λ, which isn't calculated. Correlations that make electrons heavier are left out.", "These are the figures of the magnetic order that is given, and can change much with that order."], "caution": "Some of these results are doubtful; see the notes after them.", "values": {"plasma_frequency_eV": 3.33, "rms_fermi_velocity_1e5_m_per_s": 2.6, "resistivity_times_mean_free_path_1e-16_ohm_m2": 12.8, "lowest_plasma_frequency_eV": 2.66, "highest_plasma_frequency_eV": 4.13, "resistivity_times_mean_free_path_along_best_axis_1e-16_ohm_m2": 8.62, "resistivity_times_mean_free_path_along_worst_axis_1e-16_ohm_m2": 18.5}, "structure": {"cell": {"a": 2.784, "b": 6.752, "c": 9.188, "alpha": 90.34, "beta": 85.32, "gamma": 81.39}, "sites": [["Ti", "2i", 0.1083, 0.1842, 0.5505], ["Ti", "2i", 0.1903, 0.3534, 0.091], ["V", "2i", 0.3773, 0.7253, 0.1834], ["Mo", "1a", 0, 0, 0], ["Mo", "2i", 0.2956, 0.5449, 0.6377], ["Mo", "2i", 0.4393, 0.911, 0.728]], "relaxed_in": "r²SCAN", "starting_structure": "a calculated one from the Alexandria database"}, "ground_state": {"method": "r²SCAN", "program": "dft", "energy_above_hull_meV_per_atom": 58, "magnetic_order": "antiferromagnetic"}, "notes_on_the_results": {"notes": ["The plasma frequency is 4.13 eV at 7° from a, 3.01 at 13° from the normal to the ac plane and 2.66 at 12° from c, with a root mean square of 3.33. On their own k-mesh, these sums have 0.97 states per eV and atom at the Fermi level.", "The resistivity times λ is 8.62 × 10⁻¹⁶ Ω m² at 8° from a, 15.5 at 12° from the normal to the ac plane and 18.5 at 10° from c, with a harmonic mean of 12.8.", "A check of the slopes at some points suggests that the interpolation makes the plasma frequency about 4% too low.", "The remaining notes are on the crystal's structure and ground state.", "DFT often gives a metal weak moments that the real one lacks, so this one's may not be real."]}, "run_times": {"this_property": ["r²SCAN single point with band energies, 88 runs (22 atoms, 320 k-points, spin-polarised): from 80 s (bands at 325 k-points) to 5.1 min (bands at 326 k-points) on 16 vCPUs, summing to 3.2 h.", "BoltzTraP2, band interpolation and Boltzmann transport, 4 runs (22 atoms): from 4 s (36 bands, 127 irreducible k-points) to 33 s (38 bands, 2,604 irreducible k-points) on 4 vCPUs (Intel Xeon), summing to 50 s.", "BoltzTraP2, band interpolation and Boltzmann transport, 2 runs (22 atoms, 38 bands): 2.0 min (7,482 irreducible k-points) and 14 min (15,836 irreducible k-points) on 32 vCPUs (AMD EPYC).", "Together these used 60 vCPU-hours."]}}